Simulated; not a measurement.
{"formula": "Mn2Mo3O8", "space_group": "P6_3mc", "property": "infrared spectrum", "method": {"name": "r²SCAN+U (U = 1.7 eV on Mn and 2.7 eV on Mo), from the harmonic vibrations at Γ and the Born charges, with those charges from Berry phases, and with the electronic permittivity in HSE06", "program": "dft", "known_error": "In our tests of r²SCAN on 200 measured infrared and Raman lines of 41 crystals, half of the frequencies were within 1.6% and nine in ten within 7%, soft ones worst, but no intensity was compared with a measurement; none of those tests was on a magnet."}, "notes": ["By symmetry, the optical modes are 13E2, seen in Raman spectra alone; 9A1 + 12E1, seen in both Raman and infrared spectra; and 3A2 + 10B1 + 3B2, seen in neither.", "Only a few kinds of bond are examined in naming a mode's motion, so it may also stretch others.", "The lines are at their harmonic, transverse frequencies. Stability away from Γ wasn't calculated. Intensities are areas, averaged over directions and for a mole of the formula as it's written. A relative one has the largest as 100, and is null where symmetry forbids the line. Brackets give the direction of the field that is absorbed. Only the main shares of the kinetic energy are given.", "The remaining notes are on the crystal's structure and ground state.", "In our tests on oxides, the gap in r²SCAN with a U missed measured ones by 0.5 eV on average, and was about as often too wide as too narrow.", "r²SCAN+U can choose the wrong magnetic order, or give one to a crystal that really has none.", "A U works against bonds between atoms of Mo or W, and favours moments in their place: in our tests with r²SCAN, it removed the pairs of MoO₂'s measured structure, and took the real La₂Mo₂O₇ from 9 to 67 meV per atom above the hull. This crystal has such bonds, so its energy above the hull is probably too high."], "caution": "Some of these results are doubtful; see the notes after them.", "structure": {"cell": {"a": 5.799, "c": 10.303}, "sites": [["Mn", "2b", "1/3", "2/3", 0], ["Mn", "2b", "1/3", "2/3", 0.4381], ["Mo", "6c", 0.1453, 0.8547, 0.7021], ["O", "2a", 0, 0, 0.0637], ["O", "2b", "1/3", "2/3", 0.8031], ["O", "6c", 0.1644, 0.8356, 0.3159], ["O", "6c", 0.4876, 0.5124, 0.5929]], "relaxed_in": "r²SCAN+U (U = 1.7 eV on Mn and 2.7 eV on Mo)", "starting_structure": "a measured one from the Crystallography Open Database"}, "values": {"infrared_active_lines": 21, "strongest_line_cm-1": 426, "its_intensity_km_per_mol": 1830, "total_intensity_km_per_mol": 9944, "highest_polar_longitudinal_frequency_cm-1": 829, "lines": [{"frequency_cm-1": 62, "symmetry": "E2", "relative_intensity": null, "raman_active": true, "kinetic_energy": "Mo 68%, O 23%"}, {"frequency_cm-1": 141, "symmetry": "E2", "relative_intensity": null, "raman_active": true, "kinetic_energy": "Mn 89%"}, {"frequency_cm-1": 143, "symmetry": "A2", "relative_intensity": null, "raman_active": false, "kinetic_energy": "Mo 88%"}, {"frequency_cm-1": 144, "symmetry": "B2", "relative_intensity": null, "raman_active": false, "kinetic_energy": "Mo 89%"}, {"frequency_cm-1": 149, "symmetry": "B1", "relative_intensity": null, "raman_active": false, "kinetic_energy": "Mo 72%, O 26%"}, {"frequency_cm-1": 160, "symmetry": "E1 (⊥ c)", "relative_intensity": 0, "raman_active": true, "kinetic_energy": "Mn 64%, Mo 29%"}, {"frequency_cm-1": 181, "symmetry": "E2", "relative_intensity": null, "raman_active": true, "kinetic_energy": "Mn 52%, Mo 37%"}, {"frequency_cm-1": 184, "symmetry": "E1 (⊥ c)", "relative_intensity": 3, "raman_active": true, "kinetic_energy": "Mn 64%, Mo 22%"}, {"frequency_cm-1": 200, "symmetry": "A1 (∥ c)", "relative_intensity": 2, "raman_active": true, "kinetic_energy": "Mn 94%"}, {"frequency_cm-1": 204, "symmetry": "B1", "relative_intensity": null, "raman_active": false, "kinetic_energy": "Mn 94%"}, {"frequency_cm-1": 211, "symmetry": "E2", "relative_intensity": null, "raman_active": true, "kinetic_energy": "Mo 50%, Mn 29%, O 21%"}, {"frequency_cm-1": 215, "symmetry": "E1 (⊥ c)", "relative_intensity": 4, "raman_active": true, "kinetic_energy": "Mo 57%, Mn 32%"}, {"frequency_cm-1": 248, "symmetry": "A1 (∥ c)", "relative_intensity": 24, "raman_active": true, "kinetic_energy": "Mn 71%, O 19%"}, {"frequency_cm-1": 249, "symmetry": "B1", "relative_intensity": null, "raman_active": false, "kinetic_energy": "Mn 89%"}, {"frequency_cm-1": 260, "symmetry": "E2", "relative_intensity": null, "raman_active": true, "kinetic_energy": "O 76%, Mo 23%"}, {"frequency_cm-1": 268, "symmetry": "E1 (⊥ c)", "relative_intensity": 49, "raman_active": true, "kinetic_energy": "O 81%"}, {"frequency_cm-1": 298, "symmetry": "E1 (⊥ c)", "relative_intensity": 45, "raman_active": true, "kinetic_energy": "O 91%", "motion": "stretches Mn–O"}, {"frequency_cm-1": 312, "symmetry": "E2", "relative_intensity": null, "raman_active": true, "kinetic_energy": "O 89%", "motion": "stretches Mn–O"}, {"frequency_cm-1": 338, "symmetry": "E1 (⊥ c)", "relative_intensity": 24, "raman_active": true, "kinetic_energy": "Mo 84%"}, {"frequency_cm-1": 346, "symmetry": "E2", "relative_intensity": null, "raman_active": true, "kinetic_energy": "Mo 77%"}, {"frequency_cm-1": 361, "symmetry": "B1", "relative_intensity": null, "raman_active": false, "kinetic_energy": "O 81%"}, {"frequency_cm-1": 371, "symmetry": "A2", "relative_intensity": null, "raman_active": false, "kinetic_energy": "O 90%", "motion": "stretches Mo–O"}, {"frequency_cm-1": 371, "symmetry": "A1 (∥ c)", "relative_intensity": 2, "raman_active": true, "kinetic_energy": "O 73%, Mo 23%"}, {"frequency_cm-1": 374, "symmetry": "B2", "relative_intensity": null, "raman_active": false, "kinetic_energy": "O 89%", "motion": "stretches Mo–O"}, {"frequency_cm-1": 381, "symmetry": "B2", "relative_intensity": null, "raman_active": false, "kinetic_energy": "O 100%", "motion": "stretches Mo–O"}, {"frequency_cm-1": 383, "symmetry": "A2", "relative_intensity": null, "raman_active": false, "kinetic_energy": "O 99%", "motion": "stretches Mo–O"}, {"frequency_cm-1": 422, "symmetry": "E2", "relative_intensity": null, "raman_active": true, "kinetic_energy": "O 87%", "motion": "stretches Mo–O"}, {"frequency_cm-1": 426, "symmetry": "E1 (⊥ c)", "relative_intensity": 100, "raman_active": true, "kinetic_energy": "O 88%", "motion": "stretches Mo–O"}, {"frequency_cm-1": 431, "symmetry": "E1 (⊥ c)", "relative_intensity": 36, "raman_active": true, "kinetic_energy": "O 97%", "motion": "stretches Mo–O"}, {"frequency_cm-1": 435, "symmetry": "E2", "relative_intensity": null, "raman_active": true, "kinetic_energy": "O 98%", "motion": "stretches Mo–O"}, {"frequency_cm-1": 446, "symmetry": "A1 (∥ c)", "relative_intensity": 24, "raman_active": true, "kinetic_energy": "O 96%", "motion": "stretches Mn–O"}, {"frequency_cm-1": 447, "symmetry": "B1", "relative_intensity": null, "raman_active": false, "kinetic_energy": "Mo 64%, O 34%"}, {"frequency_cm-1": 456, "symmetry": "A1 (∥ c)", "relative_intensity": 5, "raman_active": true, "kinetic_energy": "Mo 89%"}, {"frequency_cm-1": 463, "symmetry": "E2", "relative_intensity": null, "raman_active": true, "kinetic_energy": "O 98%", "motion": "stretches Mo–O"}, {"frequency_cm-1": 463, "symmetry": "E1 (⊥ c)", "relative_intensity": 71, "raman_active": true, "kinetic_energy": "O 98%", "motion": "stretches Mo–O"}, {"frequency_cm-1": 484, "symmetry": "B1", "relative_intensity": null, "raman_active": false, "kinetic_energy": "O 71%, Mo 27%", "motion": "stretches Mn–O"}, {"frequency_cm-1": 505, "symmetry": "E1 (⊥ c)", "relative_intensity": 31, "raman_active": true, "kinetic_energy": "O 90%", "motion": "stretches Mo–O"}, {"frequency_cm-1": 507, "symmetry": "E2", "relative_intensity": null, "raman_active": true, "kinetic_energy": "O 91%", "motion": "stretches Mo–O"}, {"frequency_cm-1": 531, "symmetry": "A1 (∥ c)", "relative_intensity": 10, "raman_active": true, "kinetic_energy": "O 92%", "motion": "stretches Mn–O"}, {"frequency_cm-1": 543, "symmetry": "E2", "relative_intensity": null, "raman_active": true, "kinetic_energy": "O 96%", "motion": "stretches Mo–O and Mn–O"}, {"frequency_cm-1": 547, "symmetry": "E1 (⊥ c)", "relative_intensity": 11, "raman_active": true, "kinetic_energy": "O 97%", "motion": "stretches Mo–O and Mn–O"}, {"frequency_cm-1": 558, "symmetry": "B1", "relative_intensity": null, "raman_active": false, "kinetic_energy": "O 98%", "motion": "stretches Mn–O and Mo–O"}, {"frequency_cm-1": 630, "symmetry": "B1", "relative_intensity": null, "raman_active": false, "kinetic_energy": "O 95%", "motion": "stretches Mn–O and Mo–O"}, {"frequency_cm-1": 630, "symmetry": "A1 (∥ c)", "relative_intensity": 2, "raman_active": true, "kinetic_energy": "O 99%", "motion": "stretches Mn–O and Mo–O"}, {"frequency_cm-1": 722, "symmetry": "A1 (∥ c)", "relative_intensity": 11, "raman_active": true, "kinetic_energy": "O 92%", "motion": "stretches Mo–O"}, {"frequency_cm-1": 726, "symmetry": "E1 (⊥ c)", "relative_intensity": 54, "raman_active": true, "kinetic_energy": "O 91%", "motion": "stretches Mo–O and Mn–O"}, {"frequency_cm-1": 731, "symmetry": "B1", "relative_intensity": null, "raman_active": false, "kinetic_energy": "O 95%", "motion": "stretches Mo–O"}, {"frequency_cm-1": 731, "symmetry": "E2", "relative_intensity": null, "raman_active": true, "kinetic_energy": "O 91%", "motion": "stretches Mo–O"}, {"frequency_cm-1": 785, "symmetry": "A1 (∥ c)", "relative_intensity": 36, "raman_active": true, "kinetic_energy": "O 90%", "motion": "stretches Mo–O and Mn–O"}, {"frequency_cm-1": 825, "symmetry": "B1", "relative_intensity": null, "raman_active": false, "kinetic_energy": "O 86%", "motion": "stretches Mo–O"}]}, "ground_state": {"method": "r²SCAN+U", "program": "dft", "energy_above_hull_meV_per_atom": 72, "magnetic_order": "antiferromagnetic"}, "notes_on_the_results": {"notes": ["The field's k-mesh was a little too coarse. So HSE06's response is corrected by half of the change that PBEsol+U shows from that mesh to a converged one, since HSE06's electronic permittivity changed by about that share in our tests. Uncorrected, the mean electronic permittivity is 5.83. In our tests HSE06's electronic permittivity was 5% below the measured one in MnO, and 7 to 25% below PBEsol+U's in four oxides.", "The Born charges, as means over directions and each element's atoms, are 2.64 for Mn, 3.50 for Mo and −1.97 for O. A line's dipole needn't follow from the mean Born charges, since their principal values run from 2.14 to 3.59 for Mn, from 1.73 to 5.28 for Mo and from −4.40 to −0.13 for O.", "The remaining notes are on the crystal's structure and ground state.", "Started from a learned potential's guess instead, DFT relaxes the crystal into another form, with space group P6_3mc and 12.45 Å³ per atom, which is 16 meV per atom lower, and which the energy above the hull doesn't count."]}, "run_times": {"this_property": ["r²SCAN+U finite-difference Γ-point phonons with their ground state (26 atoms, 75 k-points, spin-polarised): 29 min on 16 vCPUs (AMD EPYC).", "r²SCAN+U single point with Berry-phase polarisation, 21 runs (26 atoms, 75 k-points, spin-polarised): 72 s to 3.8 min each on 16 vCPUs (AMD EPYC), summing to 54 min.", "HSE06 single point (26 atoms, 18 k-points, spin-polarised): 58 s on 16 vCPUs (AMD EPYC).", "HSE06 DFPT permittivity and Born charges with their ground state (26 atoms, 18 k-points, spin-polarised): 14 min on 32 vCPUs (AMD EPYC).", "PBEsol+U single point (26 atoms, 48 k-points, spin-polarised): 25 s on 4 vCPUs (AMD EPYC).", "PBEsol+U single point (26 atoms, 196 k-points, spin-polarised): 22 s on 16 vCPUs (AMD EPYC).", "PBEsol+U single point with band energies, 2 runs (26 atoms, 196 k-points, spin-polarised): 40 s (bands at 49 k-points) and 45 s (bands at 63 k-points) on 16 vCPUs (AMD EPYC).", "PBEsol+U DFPT permittivity and Born charges with their ground state, 2 runs (26 atoms, spin-polarised): 2.4 min (18 k-points) and 5.5 min (75 k-points, 144-point k-mesh for the field's response in a reduced basis) on 16 vCPUs.", "Together these used 32 vCPU-hours."]}}